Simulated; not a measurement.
{"formula": "CeRh", "space_group": "Cmcm", "property": "magnetic ground state among collinear orders", "method": {"name": "r²SCAN", "program": "dft", "known_error": "On compounds of Ce, Yb and the actinides in our tests, it told rightly whether a magnet has a net moment or is an antiferromagnet in 29 of 41, and gave moments to 30 of 43 that have no magnetic order."}, "notes": ["The moments are spins alone, and a site's is that within a sphere whose radius is about 0.4 of its atom's shortest bond.", "The polarisation is averaged over about 0.1 eV.", "r²SCAN leaves the 4f electron of trivalent Ce at the Fermi level, which can make an insulator a metal. A partly filled 4f shell has several states in r²SCAN, and a calculation can end in one that is up to 0.1 eV per atom above the lowest."], "caution": "Some of these results are doubtful; see the notes after them.", "structure": {"cell": {"a": 3.818, "b": 11.509, "c": 3.941}, "sites": [["Ce", "4c", 0, 0.1368, 0.25], ["Rh", "4c", 0, 0.4035, 0.25]], "relaxed_in": "r²SCAN", "starting_structure": "a calculated one from the Materials Project"}, "values": {"magnetic_order": "ferromagnetic", "kind_of_order_is_decided_in_this_method": false, "net_moment_μB_per_formula_unit": 0.31, "magnetisation_T": 0.084, "site_moments_μB": {"Ce": 0.3, "Rh": -0.05}, "spin_polarisation_at_fermi_level_percent": 47, "list_of_orders": [{"order": "parallel spins (0.1 μB on Ce)", "energy_meV_per_magnetic_atom": 0}, {"order": "no moments", "energy_meV_per_magnetic_atom": 0.1}]}, "measured": ["Measurements find no magnetic order (quoted by Seifert et al., arXiv:2209.11246, 2022)."], "ground_state": {"method": "r²SCAN", "program": "dft", "energy_above_hull_meV_per_atom": 0}, "notes_on_the_results": {"notes": ["By their coarse meshes of k-points, the list's energies can be several meV off.", "One compound that might be among its lowest competing phases, Ce₅Rh₄ (from the Materials Project, space group Pnma, with 36 atoms in its primitive cell), went uncalculated, so the energy above the hull may be too low.", "The magnetic order is undecided, since the lowest states are too close to rank with confidence. One of them has no moments, and the values are for another. DFT often gives a metal weak moments that the real one lacks, so this one's may not be real.", "No state is clearly lower than this one, of those found from seven collinear starts. The list's distances and energies, per Ce, are from rougher runs with fewer k-points, on the structure relaxed from parallel spins. With the two compared states relaxed and with the full k-points, the best other state lies 0.1 meV per Ce lower. That is so slight that parallel spins are shown by convention."]}}